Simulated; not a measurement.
{"formula": "ZrAs", "space_group": "P6_3/mmc", "property": "orbital make-up of the electronic states", "method": {"name": "r²SCAN, with Löwdin's projections of the states", "program": "our DFT code", "known_error": "In our tests on 61 crystals, our DFT code and VASP agreed within 0.05 eV on a centre and 1 point on a share nine times in ten, but another choice of orbitals often changes a share by 10 to 60% of itself, and typically moves a centre by 0.1 eV, or by 0.3 for an early metal's d and 0.7 for a metal's p."}, "notes": ["Our DFT code projects the states on free atoms' orbitals, made orthogonal by Löwdin's method, and our own script averages over energy, so counts and shares are approximate.", "A shell's centre is the mean energy of the middle 80% of its filled states, over all its element's atoms, and its marks are the means around their 10% and 90% points. Its count includes its share of the bonds, so a formally empty shell has one too.", "Energies are from the Fermi level, and states are counted down to −17 eV. A shell may have gaps between its marks, so its centre is a mean and needn't be a level. Weight in a distant band can pull a mark far out, and the centre too.", "Densities of states are of both spins, and are converged to about 5%, except beside narrow peaks and in dips. Those at the Fermi level are averaged over about 0.1 eV, so beside a steep edge they take in its tail.", "The rest of the states lies in shells that aren't named, such as most elements' outer s, or in no orbital, as between the atoms. Most metals' empty p shells aren't projected on, so their neighbours' counts and shares take in part of that weight."], "caution": "The crystal's structure or ground state is in some doubt; see the notes after the results.", "values": {"filled_shells": {"Zr 4d": {"electrons_per_atom": 3.1, "centre_eV": -3.06, "lower_mark_eV": null, "upper_mark_eV": -0.5}, "As 4s": {"electrons_per_atom": 1.5, "centre_eV": -11.73, "lower_mark_eV": -12.5, "upper_mark_eV": -10.5}, "As 4p": {"electrons_per_atom": 3.8, "centre_eV": -3.8, "lower_mark_eV": -5.4, "upper_mark_eV": -2.3}}, "states_at_the_fermi_level_per_eV_per_atom": 0.34, "mean_states_per_eV_per_atom_in_ranges_from_the_fermi_level": {"−1.5 to 0 eV": 0.33, "−0.3 to 0 eV": 0.29, "0 to 0.3 eV": 0.35, "0 to 1.5 eV": 0.62}, "shares_at_the_fermi_level_percent": {"Zr 4d": 88, "As 4p": 7, "the rest": 4}, "states_at_the_fermi_level_per_eV_per_atom_of_its_element": {"Zr 4d": 0.6, "As 4s": 0.003, "As 4p": 0.049}}, "structure": {"cell": {"a": 3.832, "c": 12.89}, "sites": [["Zr", "4f", "1/3", "2/3", 0.6168], ["As", "2a", 0, 0, 0], ["As", "2c", "1/3", "2/3", 0.25]], "relaxed_in": "r²SCAN", "starting_structure": "a measured one from the Crystallography Open Database"}, "ground_state": {"method": "r²SCAN", "program": "our DFT code", "energy_above_hull_meV_per_atom": 0, "magnetic_order": "none"}, "notes_on_the_results": {"notes": ["Part of Zr 4d lies far down, among the s bands, which pull its lower mark down to −7.9 eV, so that isn't given as a value.", "Within 1.5 eV of the Fermi level the density of states, per eV and atom and averaged over about 0.1 eV, is highest (0.91) at +1.25 eV. Within 1.5 eV of the Fermi level it is lowest (0.18) at the lower end of that range.", "The remaining notes are on the crystal's structure and ground state.", "Learned potentials relaxed some other structures of this formula and put them higher, and DFT didn't calculate them, so one may still be lower."]}, "run_times": {"this_property": ["Our DFT code, r²SCAN single point with density of states (8 atoms, 363 k-points, 2,000-point k-mesh for the density of states): 15 s on 4 vCPUs (AMD EPYC)."]}}